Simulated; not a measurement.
{"formula": "C9H15N3O", "space_group": "P-1", "property": "orbital make-up of the electronic states", "method": {"name": "r²SCAN+rVV10, with Löwdin's projections of the states", "program": "our DFT code", "known_error": "In our tests on 61 crystals, our DFT code and VASP agreed within 0.05 eV on a centre and 1 point on a share nine times in ten, but another choice of orbitals often changes a share by 10 to 60% of itself, and typically moves a centre by 0.1 eV, or by 0.3 for an early metal's d and 0.7 for a metal's p."}, "notes": ["Our DFT code projects the states on free atoms' orbitals, made orthogonal by Löwdin's method, and our own script averages over energy, so counts and shares are approximate.", "A shell's centre is the mean energy of the middle 80% of its filled states, over all its element's atoms, and its marks are the means around their 10% and 90% points. Its count includes its share of the bonds, so a formally empty shell has one too.", "What a shell has below the lowest energy that is counted, as in the 2s bands of N, O and F, is left out, so its count can be short.", "Energies are from the valence-band top, and states are counted down to −12 eV. A shell may have gaps between its marks, so its centre is a mean and needn't be a level. Weight in a distant band can pull a mark far out, and the centre too.", "The shares of the highest filled and the lowest empty state are means over any states that are degenerate with them. Those within 0.3 eV can differ, since a flatter band nearby can outweigh that state.", "The rest of the states lies in shells that aren't named, such as most elements' outer s, or in no orbital, as between the atoms.", "The remaining notes are on the crystal's structure and ground state.", "In a crystal of molecules, the gap in r²SCAN+rVV10 was typically 35 to 45% narrower than by G₀W₀ in our tests."], "values": {"filled_shells": {"C 2p": {"electrons_per_atom": 2.8, "centre_eV": -5.3, "lower_mark_eV": -8.7, "upper_mark_eV": -2.3}, "H 1s": {"electrons_per_atom": 0.7, "centre_eV": -5.48, "lower_mark_eV": -9.8, "upper_mark_eV": -3.3}, "O 2p": {"electrons_per_atom": 4.7, "centre_eV": -2.89, "lower_mark_eV": -6.5, "upper_mark_eV": -0.7}, "N 2p": {"electrons_per_atom": 3.5, "centre_eV": -4.53, "lower_mark_eV": -9.7, "upper_mark_eV": -0.4}}, "shares_within_0.3_eV_of_the_valence_band_top_percent": {"C 2p": 45, "N 2p": 39, "O 2p": 10, "H 1s": 3, "the rest": 2}, "shares_within_0.3_eV_of_the_conduction_band_bottom_percent": {"C 2p": 63, "N 2p": 15, "O 2p": 10, "H 1s": 4, "the rest": 8}, "shares_of_the_highest_filled_state_percent": {"C 2p": 48, "N 2p": 38, "O 2p": 8, "H 1s": 3, "the rest": 3}, "shares_of_the_lowest_empty_state_percent": {"C 2p": 63, "N 2p": 15, "O 2p": 11, "H 1s": 3, "the rest": 9}}, "structure": {"cell": {"a": 7.549, "b": 7.843, "c": 7.918, "alpha": 95.44, "beta": 99.05, "gamma": 103.02}, "sites": [["C", "2i", 0.008, 0.2557, 0.1144], ["C", "2i", 0.0993, 0.7217, 0.4287], ["C", "2i", 0.1068, 0.4984, 0.7992], ["C", "2i", 0.2162, 0.2482, 0.6775], ["C", "2i", 0.2231, 0.8687, 0.3578], ["C", "2i", 0.2909, 0.5664, 0.9186], ["C", "2i", 0.3199, 0.8724, 0.858], ["C", "2i", 0.3542, 0.3266, 0.568], ["C", "2i", 0.3918, 0.7315, 0.8608], ["H", "2i", 0.0682, 0.771, 0.5516], ["H", "2i", 0.1359, 1.0004, 0.9493], ["H", "2i", 0.1411, 0.114, 0.6204], ["H", "2i", 0.1663, 0.6146, 0.4506], ["H", "2i", 0.1521, 0.9702, 0.3207], ["H", "2i", 0.2685, 0.8166, 0.2437], ["H", "2i", 0.2604, 0.5921, 0.0481], ["H", "2i", 0.2838, 0.2381, 0.8069], ["H", "2i", 0.2837, 0.3359, 0.4388], ["H", "2i", 0.345, 0.9321, 0.4559], ["H", "2i", 0.3714, 0.4684, 0.9243], ["H", "2i", 0.3982, 0.9969, 0.8296], ["H", "2i", 0.4326, 0.4588, 0.6273], ["H", "2i", 0.4525, 0.2455, 0.5551], ["H", "2i", 0.5258, 0.7384, 0.825], ["O", "2i", 0.1423, 0.2151, 0.061], ["N", "2i", 0.0263, 0.4195, 0.1985], ["N", "2i", 0.0772, 0.3497, 0.6893], ["N", "2i", 0.1493, 0.879, 0.898]], "relaxed_in": "r²SCAN+rVV10", "starting_structure": "a measured one from the Crystallography Open Database"}, "ground_state": {"method": "r²SCAN+rVV10", "program": "our DFT code", "energy_above_hull_meV_per_atom": 143, "magnetic_order": "none"}, "notes_on_the_results": {"notes": ["The remaining notes are on the crystal's structure and ground state.", "Its volume ends 8% smaller than in the measured structure from which it began. The calculation leaves out thermal and zero-point expansion."]}, "run_times": {"this_property": ["Our DFT code, r²SCAN+rVV10 single point with density of states (56 atoms, 4×4×4 k-mesh, 448-point k-mesh for the density of states): 97 s on 16 vCPUs (AMD EPYC)."]}}